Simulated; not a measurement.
{"material": "MoAl₅ on GaN(000-1)", "family": "contacts to nitride semiconductors", "design": {"semiconductor": "GaN", "face": "(000-1)", "contact": "MoAl5"}, "name": "MoAl₅ on GaN(000-1)", "semiconductor": "GaN", "semiconductor_face": "(000-1)", "contact": "MoAl5", "contact_structure": "relaxed from COD 1522874", "contact_space_group": "P6_322", "spin": "none, so any magnetic order is left out", "terminating_element": null, "segregated_element": null, "method": "Periodic cells of alternating semiconductor and contact, each with two interfaces and its own orientation of the contact, which takes the strain. The learned potential PET-MAD chose each cell's endings and arrangement. Our DFT code then relaxed all but the semiconductor's middle in r²SCAN (PAW, 480 eV). A barrier joins r²SCAN's Fermi level to the bulk's HSE06 band edges through the electrostatic potential in that middle, with spin–orbit coupling in the valence edge. It is the named face's, and the interface energy is the mean of that face's and the opposite one's. The interface energy is against the bulk semiconductor and the strained contact, whose strain energy is the learned potential's, at the chemical potentials given, which are in the middle of any range that is left free, and against the pure element for any added atoms. That with no reservoir has each cell at the potentials that favour it least, of those that the two crystals allow. A relaxation has settled once its forces are under 0.12 eV/Å and the next step promises under 0.03 eV, or once they are under 0.35 eV/Å and two steps have gained under 0.03 eV.", "check_against_measurements": {"summary": "This method failed its comparison with measurements on such contacts. Against published electron barriers of 13 contacts on GaN and AlN, it was 1.16 eV off (root mean square), though studies of n-type and p-type layers differ by more than that among themselves. Within one study, the difference between two contacts was 1.00 eV off, which is worse than the 0.42 eV of predicting none. AlGaN₂, BN, most compounds and interface energies are unchecked. That comparison came before the search was made to favour stoichiometric faces, and a rerun of most of its cases was still worse than predicting none. The calculated gaps of GaN and AlN are 3.15 and 5.61 eV, against a measured 3.43 (Liu et al., MRS Proceedings) and 6.02 (Physical Review B 82, 075208, 2010). So these values are this method's, and aren't known to be a real contact's.", "properties": {}}, "notes": ["on this polar face the barrier is rough, as the potential's slope in the semiconductor's middle is followed in a straight line to the face", "every interface is clean and at 0 K; the search lets the outer 3 to 4 Å of each crystal mix, which for a reactive metal can take up most or all of the contact, as that may be only 11 Å thick", "the search is short and can miss the lowest arrangement, and the barriers have no image lowering or band bending", "the k-mesh is shifted to leave out the zone's centre, so states at a band's very edge aren't sampled; a negative barrier means that the Fermi level lies in the band, and its size is rough", "VASP supplied the band edges' small steps from the k-mesh to the true extrema, and the spin–orbit shift", "in choosing the cells, any more or less N than a stoichiometric face has was priced at whichever end of the semiconductor's range of chemical potentials favours it least", "the search could add or remove outer atoms, so the element that meets the contact needn't be the one that usually ends this face"], "caution": "Some of these results are doubtful; see the notes after them.", "electron_barrier_eV": 0.65, "hole_barrier_eV": 2.5, "hse06_band_gap_eV": 3.15, "interface_energy_J_per_m2": -0.71, "interface_energy_with_no_reservoir_J_per_m2": 0.16, "values_are": "means over the cells", "cells_without_a_result": 0, "barrier_standard_error_eV": 0.27, "barrier_standard_error_is": "from the 0.27 eV by which such a contact's cells usually scatter", "chemical_potentials_against_the_elements_eV": {"Ga": -0.65, "N": -0.65, "Mo": -0.8, "Al": -0.16}, "cells": [{"contact_face": "(0001)", "contact_strains_percent": [-0.0, -0.0], "area_angstrom2": 61.6, "formula": "Al65Ga56Mo12N65", "electron_barrier_eV": 0.65, "hole_barrier_eV": 2.5, "interface_energy_J_per_m2": -0.71, "rough_electron_barrier_at_the_opposite_face_eV": 1.11, "k_mesh": [4, 4, 1], "largest_force_eV_per_angstrom": 0.118, "relaxation_settled": true, "thickest_mixed_layer_angstrom": 0.6, "contact_atoms": 77, "contact_atoms_over_3.6_angstrom_from_the_semiconductors": 50, "structure_from_the_learned_potential": {"lattice_angstrom": [[-7.971, -2.761, 0.0], [-1.594, -8.284, 0.0], [1.177, -2.601, 41.237]], "species": ["Mo", "Mo", "Mo", "Al", "Al", "Al", "Al", "Al", "Al", "Al", "Al", "N", "N", "Al", "Al", "N", "N", "Al", "N", "N", "N", "Al", "Al", "N", "Ga", "N", "N", "Ga", "Ga", "Ga", "N", "Ga", "Ga", "Ga", "N", "N", "N", "Ga", "Ga", "Ga", "Ga", "Ga", "Ga", "Ga", "N", "N", "N", "N", "N", "N", "N", "Ga", "Ga", "Ga", "Ga", "Ga", "Ga", "Ga", "N", "N", "N", "N", "N", "N", "N", "Ga", "Ga", "Ga", "Ga", "Ga", "Ga", "Ga", "N", "N", "N", "N", "N", "N", "N", "Ga", "Ga", "Ga", "Ga", "Ga", "Ga", "Ga", "N", "N", "N", "N", "N", "N", "N", "Ga", "Ga", "Ga", "Ga", "Ga", "Ga", "Ga", "N", "N", "N", "N", "N", "N", "N", "Ga", "Ga", "Ga", "Ga", "Ga", "Ga", "Ga", "N", "N", "N", "N", "N", "N", "N", "Ga", "Ga", "Ga", "Ga", "Ga", "Ga", "Ga", "N", "N", "N", "N", "N", "N", "N", "Al", "Al", "Al", "Al", "Al", "Al", "Al", "N", "N", "Al", "Al", "Mo", "Mo", "Al", "Al", "Al", "Al", "Mo", "Al", "Al", "Al", "Al", "Al", "Al", "Al", "Al", "Al", "Al", "Al", "Al", "Al", "Al", "Al", "Mo", "Mo", "Mo", "Al", "Al", "Al", "Al", "Al", "Al", "Al", "Al", "Al", "Al", "Al", "Al", "Al", "Al", "Al", "Mo", "Mo", "Mo", "Al", "Al", "Al", "Al", "Al", "Al", "Al", "Al", "Al"], "cartesian_positions_angstrom": [[-1.965, -4.063, -13.226], [-6.711, -3.078, -13.304], [-5.202, -7.646, -13.39], [-7.325, -5.836, -13.227], [-2.528, -6.814, -13.153], [-7.803, -8.618, -13.209], [-4.05, -2.111, -13.188], [-1.451, -1.223, -13.088], [-4.635, -4.91, -13.021], [-1.631, -2.781, -10.694], [-7.926, -2.799, -10.733], [-1.592, -4.592, -10.046], [-7.991, -10.114, -10.026], [-4.768, -8.286, -10.757], [-6.36, -5.524, -10.601], [-4.771, -4.616, -10.065], [-6.356, -7.362, -10.059], [-7.965, -8.266, -10.514], [-3.151, -7.366, -10.126], [-3.235, -1.855, -10.12], [-7.99, -4.633, -10.076], [-3.152, -5.5, -10.646], [-4.876, -2.788, -10.654], [-7.967, -8.281, -7.465], [-6.357, -7.365, -8.075], [-3.188, -5.54, -7.469], [-4.78, -2.766, -7.466], [-3.201, -1.839, -8.126], [-7.985, -4.611, -8.098], [-3.172, -7.375, -8.131], [-6.38, -5.521, -7.469], [-1.6, -4.594, -8.052], [-7.98, -10.134, -8.058], [-4.776, -4.608, -8.068], [-4.766, -8.289, -7.483], [-1.611, -2.755, -7.468], [-7.976, -2.775, -7.464], [-7.968, -8.282, -5.492], [-6.378, -5.522, -5.499], [-4.778, -2.762, -5.499], [-4.776, -8.286, -5.511], [-3.188, -5.531, -5.499], [-1.6, -2.757, -5.502], [-0.003, -0.004, -5.5], [-1.596, -4.602, -4.882], [-7.973, -4.606, -4.878], [-7.972, -10.127, -4.88], [-6.371, -7.365, -4.882], [-4.781, -4.605, -4.881], [-3.19, -1.839, -4.877], [-3.188, -7.367, -4.876], [-1.594, -4.602, -2.917], [-7.971, -4.602, -2.917], [-7.971, -10.125, -2.917], [-6.377, -7.363, -2.917], [-4.783, -4.602, -2.917], [-3.188, -1.841, -2.917], [-3.188, -7.363, -2.917], [-7.971, -8.284, -2.277], [-6.377, -5.522, -2.277], [-4.783, -2.761, -2.277], [-4.783, -8.284, -2.277], [-3.188, -5.522, -2.277], [-1.594, -2.761, -2.277], [0.0, 0.0, -2.277], [-7.971, -8.284, -0.32], [-6.377, -5.522, -0.32], [-4.783, -2.761, -0.32], [-4.783, -8.284, -0.32], [-3.188, -5.522, -0.32], [-1.594, -2.761, -0.32], [0.0, 0.0, -0.32], [-1.594, -4.602, 0.32], [-7.971, -4.602, 0.32], [-7.971, -10.125, 0.32], [-6.377, -7.363, 0.32], [-4.783, -4.602, 0.32], [-3.188, -1.841, 0.32], [-3.188, -7.363, 0.32], [-1.594, -4.602, 2.277], [-7.971, -4.602, 2.277], [-7.971, -10.125, 2.277], [-6.377, -7.363, 2.277], [-4.783, -4.602, 2.277], [-3.188, -1.841, 2.277], [-3.188, -7.363, 2.277], [-7.971, -8.284, 2.917], [-6.377, -5.522, 2.917], [-4.783, -2.761, 2.917], [-4.783, -8.284, 2.917], [-3.188, -5.522, 2.917], [-1.594, -2.761, 2.917], [0.0, 0.0, 2.917], [-7.969, -8.28, 4.862], [-6.378, -5.52, 4.858], [-4.782, -2.759, 4.86], [-4.782, -8.278, 4.862], [-3.186, -5.521, 4.861], [-1.593, -2.758, 4.859], [0.0, 0.002, 4.86], [-1.593, -4.597, 5.513], [-7.971, -4.601, 5.518], [-7.973, -10.123, 5.511], [-6.377, -7.357, 5.518], [-4.785, -4.603, 5.51], [-3.187, -1.838, 5.51], [-3.185, -7.362, 5.517], [-4.787, -4.604, 7.444], [-3.187, -1.833, 7.444], [-7.974, -10.126, 7.446], [-1.592, -4.594, 7.448], [-7.97, -4.6, 7.456], [-6.379, -7.348, 7.456], [-3.182, -7.363, 7.455], [-4.78, -2.762, 8.085], [-7.97, -8.284, 8.1], [-3.187, -5.515, 8.097], [-4.786, -8.276, 8.103], [-1.597, -2.754, 8.124], [-7.968, -2.769, 8.125], [-6.381, -5.507, 8.143], [-4.773, -2.774, 10.002], [-3.172, -5.51, 10.02], [-7.953, -8.285, 10.026], [-4.794, -8.259, 10.026], [-1.619, -2.758, 10.055], [-7.968, -2.784, 10.06], [-6.38, -5.483, 10.088], [-3.176, -7.353, 10.658], [-7.952, -10.152, 10.688], [-1.568, -4.604, 10.708], [-6.389, -7.324, 10.712], [-3.223, -1.83, 10.715], [-4.756, -4.581, 10.735], [-8.002, -4.606, 10.826], [-3.18, -7.301, 12.504], [-7.803, -10.116, 12.556], [-3.548, -1.568, 12.561], [-1.45, -4.818, 12.595], [-6.415, -7.269, 12.602], [-4.488, -4.572, 12.607], [-0.452, -2.055, 12.665], [-4.746, -6.434, 13.14], [-1.884, -0.813, 13.17], [-8.958, -9.34, 14.662], [-5.625, -5.697, 14.71], [-4.992, -2.93, 14.708], [-8.196, -6.53, 14.747], [-2.263, -1.978, 14.763], [-2.886, -4.678, 14.784], [-6.249, -8.537, 14.859], [-7.581, -3.788, 14.949], [-3.559, -7.544, 14.991], [-7.173, -5.398, 17.039], [-2.39, -6.326, 17.025], [-3.937, -1.718, 16.975], [-5.09, -7.195, 17.022], [-6.565, -2.57, 17.019], [-1.832, -3.533, 17.011], [-1.338, -0.779, 17.056], [-4.523, -4.484, 16.949], [-7.762, -8.13, 16.995], [-6.118, -8.456, 19.208], [-7.696, -3.832, 19.234], [-2.936, -4.764, 19.209], [-3.466, -7.519, 19.229], [-5.029, -2.93, 19.201], [-8.235, -6.607, 19.219], [-5.58, -5.68, 19.2], [-8.772, -9.375, 19.186], [-2.391, -2.008, 19.196], [-4.495, -8.76, 21.415], [-6.083, -4.158, 21.414], [-1.307, -5.083, 21.412], [-4.002, -6.009, 21.42], [-7.191, -9.694, 21.41], [-0.813, -2.331, 21.415], [-6.647, -6.889, 21.413], [-1.869, -7.808, 21.421], [-3.46, -3.208, 21.414], [-6.117, -8.436, 23.626], [-7.701, -3.85, 23.628], [-2.917, -4.765, 23.628], [-5.578, -5.687, 23.618], [-8.772, -9.368, 23.62], [-2.39, -1.994, 23.607], [-3.455, -7.524, 23.62], [-5.052, -2.927, 23.609], [-8.236, -6.608, 23.616], [-7.175, -5.416, 25.847], [-2.407, -6.325, 25.874], [-4.011, -1.715, 25.791], [-5.003, -7.235, 25.848], [-6.635, -2.631, 25.842], [-1.818, -3.514, 25.818], [-1.329, -0.744, 25.826], [-4.517, -4.438, 25.823], [-7.749, -8.127, 25.852]]}, "structure_relaxed_in_r2scan": {"lattice_angstrom": [[-7.971, -2.761, 0.0], [-1.594, -8.284, 0.0], [1.049, -2.35, 41.346]], "species": ["Mo", "Mo", "Mo", "Al", "Al", "Al", "Al", "Al", "Al", "Al", "Al", "N", "N", "Al", "Al", "N", "N", "Al", "N", "N", "N", "Al", "Al", "N", "Ga", "N", "N", "Ga", "Ga", "Ga", "N", "Ga", "Ga", "Ga", "N", "N", "N", "Ga", "Ga", "Ga", "Ga", "Ga", "Ga", "Ga", "N", "N", "N", "N", "N", "N", "N", "Ga", "Ga", "Ga", "Ga", "Ga", "Ga", "Ga", "N", "N", "N", "N", "N", "N", "N", "Ga", "Ga", "Ga", "Ga", "Ga", "Ga", "Ga", "N", "N", "N", "N", "N", "N", "N", "Ga", "Ga", "Ga", "Ga", "Ga", "Ga", "Ga", "N", "N", "N", "N", "N", "N", "N", "Ga", "Ga", "Ga", "Ga", "Ga", "Ga", "Ga", "N", "N", "N", "N", "N", "N", "N", "Ga", "Ga", "Ga", "Ga", "Ga", "Ga", "Ga", "N", "N", "N", "N", "N", "N", "N", "Ga", "Ga", "Ga", "Ga", "Ga", "Ga", "Ga", "N", "N", "N", "N", "N", "N", "N", "Al", "Al", "Al", "Al", "Al", "Al", "Al", "N", "N", "Al", "Al", "Mo", "Mo", "Al", "Al", "Al", "Al", "Mo", "Al", "Al", "Al", "Al", "Al", "Al", "Al", "Al", "Al", "Al", "Al", "Al", "Al", "Al", "Al", "Mo", "Mo", "Mo", "Al", "Al", "Al", "Al", "Al", "Al", "Al", "Al", "Al", "Al", "Al", "Al", "Al", "Al", "Al", "Mo", "Mo", "Mo", "Al", "Al", "Al", "Al", "Al", "Al", "Al", "Al", "Al"], "cartesian_positions_angstrom": [[-1.847, -4.277, -13.312], [-6.641, -3.375, -13.317], [-5.076, -7.948, -13.496], [-7.206, -6.115, -13.305], [-2.435, -7.06, -13.206], [-7.739, -8.874, -13.219], [-3.954, -2.404, -13.242], [-1.363, -1.493, -13.168], [-4.492, -5.192, -13.142], [-1.654, -2.803, -10.674], [-7.905, -2.784, -10.722], [-1.608, -4.578, -9.964], [-7.991, -10.054, -10.024], [-4.791, -8.252, -10.796], [-6.385, -5.435, -10.639], [-4.777, -4.588, -10.051], [-6.391, -7.294, -10.084], [-8.005, -8.202, -10.553], [-3.155, -7.346, -10.136], [-3.243, -1.833, -10.118], [-8.02, -4.603, -10.054], [-3.147, -5.471, -10.654], [-4.89, -2.756, -10.663], [-7.966, -8.253, -7.438], [-6.375, -7.33, -8.116], [-3.202, -5.524, -7.449], [-4.792, -2.743, -7.461], [-3.213, -1.82, -8.149], [-8.0, -4.587, -8.101], [-3.182, -7.352, -8.16], [-6.391, -5.496, -7.457], [-1.609, -4.576, -8.032], [-7.986, -10.095, -8.076], [-4.785, -4.588, -8.088], [-4.783, -8.263, -7.492], [-1.625, -2.727, -7.442], [-7.984, -2.745, -7.459], [-7.968, -8.269, -5.495], [-6.384, -5.51, -5.508], [-4.786, -2.749, -5.51], [-4.784, -8.272, -5.532], [-3.197, -5.523, -5.502], [-1.608, -2.742, -5.5], [-0.009, 0.011, -5.512], [-1.601, -4.591, -4.867], [-7.977, -4.592, -4.865], [-7.977, -10.116, -4.867], [-6.372, -7.351, -4.867], [-4.787, -4.591, -4.867], [-3.199, -1.823, -4.865], [-3.195, -7.36, -4.865], [-1.594, -4.602, -2.917], [-7.971, -4.602, -2.917], [-7.971, -10.125, -2.917], [-6.377, -7.363, -2.917], [-4.783, -4.602, -2.917], [-3.188, -1.841, -2.917], [-3.188, -7.363, -2.917], [-7.971, -8.284, -2.277], [-6.377, -5.522, -2.277], [-4.783, -2.761, -2.277], [-4.783, -8.284, -2.277], [-3.188, -5.522, -2.277], [-1.594, -2.761, -2.277], [0.0, 0.0, -2.277], [-7.971, -8.284, -0.32], [-6.377, -5.522, -0.32], [-4.783, -2.761, -0.32], [-4.783, -8.284, -0.32], [-3.188, -5.522, -0.32], [-1.594, -2.761, -0.32], [0.0, 0.0, -0.32], [-1.594, -4.602, 0.32], [-7.971, -4.602, 0.32], [-7.971, -10.125, 0.32], [-6.377, -7.363, 0.32], [-4.783, -4.602, 0.32], [-3.188, -1.841, 0.32], [-3.188, -7.363, 0.32], [-1.594, -4.602, 2.277], [-7.971, -4.602, 2.277], [-7.971, -10.125, 2.277], [-6.377, -7.363, 2.277], [-4.783, -4.602, 2.277], [-3.188, -1.841, 2.277], [-3.188, -7.363, 2.277], [-7.971, -8.284, 2.917], [-6.377, -5.522, 2.917], [-4.783, -2.761, 2.917], [-4.783, -8.284, 2.917], [-3.188, -5.522, 2.917], [-1.594, -2.761, 2.917], [0.0, 0.0, 2.917], [-7.966, -8.28, 4.872], [-6.375, -5.519, 4.866], [-4.779, -2.759, 4.869], [-4.778, -8.277, 4.87], [-3.184, -5.521, 4.87], [-1.591, -2.757, 4.866], [0.003, 0.002, 4.867], [-1.591, -4.595, 5.506], [-7.968, -4.599, 5.509], [-7.97, -10.124, 5.505], [-6.372, -7.355, 5.51], [-4.78, -4.602, 5.501], [-3.183, -1.835, 5.504], [-3.181, -7.362, 5.513], [-4.779, -4.603, 7.45], [-3.18, -1.829, 7.453], [-7.968, -10.13, 7.458], [-1.587, -4.592, 7.457], [-7.965, -4.594, 7.461], [-6.37, -7.342, 7.465], [-3.175, -7.362, 7.468], [-4.768, -2.762, 8.067], [-7.961, -8.283, 8.07], [-3.181, -5.515, 8.086], [-4.779, -8.272, 8.096], [-1.588, -2.749, 8.109], [-7.964, -2.767, 8.123], [-6.376, -5.498, 8.123], [-4.766, -2.779, 10.006], [-3.164, -5.513, 10.034], [-7.942, -8.285, 10.011], [-4.786, -8.258, 10.046], [-1.606, -2.757, 10.06], [-7.962, -2.781, 10.09], [-6.377, -5.479, 10.093], [-3.17, -7.353, 10.667], [-7.94, -10.151, 10.646], [-1.555, -4.601, 10.66], [-6.385, -7.313, 10.665], [-3.212, -1.834, 10.692], [-4.75, -4.585, 10.713], [-7.994, -4.609, 10.832], [-3.162, -7.229, 12.537], [-7.71, -9.94, 12.521], [-3.537, -1.55, 12.554], [-1.44, -4.915, 12.559], [-6.452, -7.342, 12.58], [-4.473, -4.588, 12.602], [-0.458, -2.115, 12.683], [-4.798, -6.473, 13.131], [-1.852, -0.831, 13.144], [-8.999, -9.411, 14.63], [-5.645, -5.724, 14.674], [-5.006, -2.98, 14.721], [-8.217, -6.548, 14.77], [-2.286, -2.006, 14.744], [-2.886, -4.694, 14.754], [-6.285, -8.58, 14.882], [-7.592, -3.83, 14.974], [-3.575, -7.596, 15.0], [-7.198, -5.433, 17.05], [-2.41, -6.34, 17.003], [-3.949, -1.735, 16.968], [-5.132, -7.232, 17.008], [-6.591, -2.593, 17.02], [-1.874, -3.564, 17.007], [-1.345, -0.807, 17.051], [-4.534, -4.531, 16.928], [-7.797, -8.162, 17.006], [-6.138, -8.478, 19.218], [-7.713, -3.853, 19.236], [-2.956, -4.786, 19.207], [-3.485, -7.537, 19.234], [-5.05, -2.949, 19.206], [-8.267, -6.632, 19.235], [-5.599, -5.707, 19.203], [-8.802, -9.392, 19.213], [-2.404, -2.016, 19.206], [-4.516, -8.781, 21.433], [-6.109, -4.18, 21.432], [-1.34, -5.099, 21.433], [-4.013, -6.014, 21.44], [-7.2, -9.702, 21.428], [-0.82, -2.334, 21.432], [-6.663, -6.92, 21.432], [-1.88, -7.838, 21.441], [-3.468, -3.234, 21.432], [-6.131, -8.456, 23.664], [-7.716, -3.871, 23.673], [-2.946, -4.789, 23.674], [-5.591, -5.714, 23.659], [-8.784, -9.392, 23.647], [-2.403, -2.021, 23.64], [-3.462, -7.546, 23.632], [-5.065, -2.956, 23.626], [-8.254, -6.633, 23.626], [-7.199, -5.414, 25.888], [-2.416, -6.327, 25.898], [-4.041, -1.73, 25.828], [-5.022, -7.26, 25.892], [-6.656, -2.642, 25.88], [-1.852, -3.548, 25.835], [-1.337, -0.756, 25.856], [-4.53, -4.453, 25.891], [-7.746, -8.131, 25.868]]}}], "notes_on_the_results": {"notes": ["in cell 1 the two interfaces together hold much more N than the semiconductor's formula gives, as the search could add and remove atoms; a real contact with less N to draw on could have another barrier", "a negative interface energy may mean that the two crystals gain by reacting, or may come from where a free chemical potential was put in its range. The barrier is that of the arrangements found, and another search could give a different one", "the search could add or remove atoms at the chemical potentials given, as if from a reservoir, and the interface energy includes what that gained; had the two crystals been their only source, with pure elements left over, the same cells would give 0.16 J/m², or less if those elements reacted in turn"]}, "run_times": ["structure search with the learned potential PET-MAD, 2 runs (184 to 198 atoms): 1,229 to 1,337 s each on 16 vCPUs (AMD EPYC).", "r²SCAN relaxation in our DFT code (198 atoms): 483 s on 16 vCPUs (AMD EPYC).", "r²SCAN single point in our DFT code (198 atoms): 1,405 s on 16 vCPUs (AMD EPYC)."]}